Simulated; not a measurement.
{"formula": "AgI", "space_group": "P6_3mc", "property": "relaxed structure and ground state", "method": {"name": "rVV10", "program": "VASP 6.6.1", "in_general": "The crystal is relaxed with density functional theory in VASP, a plane-wave PAW code, using rVV10, a nonlocal van der Waals functional, with spin. DFT starts from a learned potential's guess (PET-MAD or PET-OMat) where that lies near the starting structure, and from the starting structure too where the guess goes far. A few collinear magnetic orders are tried wherever a moment survives, and the relaxation keeps the starting symmetry unless such an order lowers it. All this is at 0 K, for perfectly ordered crystals, without zero-point energy, spin–orbit coupling or a Hubbard U. VASP gives the energies, forces and stresses, and our own optimiser moves the atoms and the cell, with the stress corrected for the finite cutoff.", "caveats": ["Spin–orbit coupling, which is left out, may narrow this gap. In our tests on 207 iodides, pooled over methods from PBE and r²SCAN to hybrids and G₀W₀, it took 0.2 eV off the gap in the median, and up to 0.5."]}, "values": {"volume_Å3_per_atom": 36.19, "density_g_per_cm3": 5.39, "formation_energy_eV_per_atom": -0.188, "band_gap_eV": 1.05, "least_direct_gap_eV": 1.05, "magnetic_order": "none"}, "structure": {"cell": {"a": 4.668, "c": 7.671}, "sites": [["Ag", "2b", "1/3", "2/3", 0], ["I", "2b", "1/3", "2/3", 0.3733]], "relaxed_in": "rVV10", "starting_structure": "a measured one from the Crystallography Open Database", "before_relaxation": {"space_group": "P6_3mc", "cell": {"a": 4.59, "c": 7.52}, "sites": [["Ag", "2b", "1/3", "2/3", 0], ["I", "2b", "1/3", "2/3", 0.37]]}}, "measured": ["Measured at an unlisted temperature: a = 4.590 Å and c = 7.520 Å (Helmholz, The Journal of Chemical Physics, 1935; COD 1011025). Cells that old were often given in kX units, and so may be 0.2% too short. The relaxed volume is 5.5% larger. In the measured cell, the relaxed fractional coordinates put every atom within 0.02 Å of its measured place."], "notes_on_the_results": {"notes": ["Relaxed AgI: space group P6_3mc, 4 atoms in the primitive cell, 36.19 Å³ per atom, 5.39 g/cm³", "Neighbours: Ag has 4 I (1 at 2.86 and 3 at 2.87 Å) [AgI₄ tetrahedron]. I has 4 Ag (1 at 2.86 and 3 at 2.87 Å).", "Formation energy: −0.188 eV per atom, from fcc Ag (space group Fm-3m) and solid I₂ (space group Cmce).", "Magnetism: no moments. No lower state came from starting with parallel or opposed spins.", "Band gap (rVV10): 1.05 eV, direct, at Γ. Spin–orbit coupling, which is left out, may narrow this gap. In our tests on 207 iodides, pooled over methods from PBE and r²SCAN to hybrids and G₀W₀, it took 0.2 eV off the gap in the median, and up to 0.5."]}, "run_times": {"this_calculation": ["The learned potential PET-MAD, first guess at the structure, which DFT may not use (4 atoms): 11 s on 4 vCPUs (AMD EPYC).", "VASP, rVV10 single point, 3 runs (4 atoms, 48 k-points, light settings): from 23 s to 30 s (both of those: spin-polarised) on 16 vCPUs (AMD EPYC), summing to 78 s.", "The learned potential PET-OMat, finite-difference Hessian to precondition DFT's relaxation, 2 runs (4 atoms): 8 s each on 4 vCPUs (Intel Xeon).", "VASP, rVV10 relaxation, 2 runs (4 atoms): 86 s (48 k-points, 4 steps) and 1.8 min (196 k-points, 3 steps) on 16 vCPUs.", "VASP, rVV10 single point with band energies (4 atoms, 75 k-points, bands at 63 k-points): 41 s on 16 vCPUs (AMD EPYC).", "Together these used 85 vCPU-minutes."]}}